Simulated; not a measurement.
{"formula": "Ba3In2O5F2", "space_group": "I4/mmm", "property": "phonon spectrum", "method": {"name": "harmonic phonons by finite displacements in r²SCAN", "program": "Our DFT code for the forces and phonopy 4.13 for the interpolation, with our own scripts for the force constants and sums", "known_error": "In our tests of r²SCAN, 11 of 136 crystals with a measured structure had an imaginary mode, and in 7 crystals whose lowest mode was at 20i to 73i cm⁻¹, VASP's lay within 9 cm⁻¹ of it."}, "notes": ["The force constants are from frozen waves at 10 distinct wavevectors, on a superlattice that is at least 11 Å across.", "The LO–TO splitting is from Born charges and ε∞ found by perturbation theory in our DFT code with r²SCAN.", "The optical frequencies at Γ are without the shift of the longitudinal modes.", "The zone's boundary is listed only where a wave doubles the cell.", "The dispersion's lines are in the reciprocal axes of the conventional cell, and run from Γ up to the wave that doubles the primitive cell. At ζ = 0 the longitudinal modes have their shift for that direction.", "A negative frequency is an imaginary one.", "Wavevectors q are in the reciprocal axes of the conventional cell.", "The remaining notes are on the crystal's structure and ground state.", "The gap of an oxide of Zn, Cd, In or tetravalent Sn in r²SCAN is often half the real one."], "caution": "Some of these results are doubtful; see the notes after them.", "structure": {"cell": {"a": 4.2, "c": 22.729}, "sites": [["Ba", "2a", 0, 0, 0], ["Ba", "4e", 0, 0, 0.1765], ["In", "4e", 0, 0, 0.4082], ["O", "2b", 0, 0, 0.5], ["O", "8g", 0, 0.5, 0.1039], ["F", "4e", 0, 0, 0.296]], "relaxed_in": "r²SCAN", "starting_structure": "a calculated one from the Materials Project"}, "values": {"has_imaginary_modes": true, "most_imaginary_frequency_cm-1": -53, "most_imaginary_at": "q = (1/2, 1/2, 0)", "highest_frequency_cm-1": 705, "optical_frequencies_at_gamma_cm-1": [51, 51, 57, 57, 90, 102, 102, 113, 113, 121, 125, 130, 130, 150, 150, 165, 165, 185, 189, 201, 214, 235, 252, 252, 255, 255, 340, 403, 587, 587, 587, 587, 684], "highest_longitudinal_frequency_at_gamma_cm-1": 705, "frequencies_at_zone_boundary_cm-1": {"q = (1/2, 1/2, 0)": [-53, -38, 54, 64, 64, 71, 79, 112, 113, 117, 121, 125, 126, 127, 130, 132, 160, 162, 188, 211, 220, 223, 224, 253, 253, 254, 254, 277, 277, 390, 400, 404, 405, 594, 679, 704], "q = (0, 0, 1)": [24, 24, 43, 43, 56, 59, 59, 78, 105, 105, 107, 107, 119, 139, 139, 143, 143, 144, 166, 166, 184, 188, 202, 234, 252, 252, 254, 254, 314, 397, 405, 587, 587, 587, 587, 705], "q = (1/2, 0, 1/2)": [45, 45, 56, 72, 80, 81, 81, 98, 103, 104, 108, 113, 125, 145, 148, 151, 180, 185, 190, 191, 198, 225, 231, 245, 269, 270, 271, 274, 332, 357, 375, 560, 588, 588, 627, 688]}, "dispersion_cm-1": {"(ζ, 0, 0)": {"ζ = 0": [0, 0, 0, 51, 51, 57, 65, 90, 102, 113, 113, 121, 125, 129, 130, 138, 150, 150, 165, 174, 185, 189, 201, 214, 235, 252, 255, 255, 340, 372, 403, 587, 587, 587, 646, 684], "ζ = 1/2": [45, 45, 56, 70, 80, 81, 82, 100, 104, 104, 112, 113, 116, 145, 151, 153, 177, 186, 187, 190, 202, 225, 231, 245, 270, 270, 271, 274, 332, 357, 375, 560, 588, 588, 627, 688], "ζ = 1": [24, 24, 43, 43, 56, 59, 59, 78, 105, 105, 107, 107, 119, 139, 139, 143, 143, 144, 166, 166, 184, 188, 202, 234, 252, 252, 254, 254, 314, 397, 405, 587, 587, 587, 587, 705]}, "(ζ, ζ, 0)": {"ζ = 0": [0, 0, 0, 51, 51, 57, 65, 90, 102, 113, 113, 121, 125, 129, 130, 138, 150, 150, 165, 174, 185, 189, 201, 214, 235, 252, 255, 255, 340, 372, 403, 587, 587, 587, 646, 684], "ζ = 1/4": [34, 52, 63, 64, 72, 72, 76, 88, 97, 107, 113, 120, 128, 131, 142, 171, 176, 186, 188, 195, 201, 216, 221, 227, 228, 229, 251, 277, 340, 364, 389, 521, 521, 593, 667, 699], "ζ = 1/2": [-53, -38, 54, 64, 64, 71, 79, 112, 113, 117, 121, 125, 126, 127, 130, 132, 160, 162, 188, 211, 220, 223, 224, 253, 253, 254, 254, 277, 277, 390, 400, 404, 405, 594, 679, 704]}, "(0, 0, ζ)": {"ζ = 0": [0, 0, 0, 51, 51, 57, 57, 102, 102, 113, 113, 115, 121, 125, 130, 130, 150, 150, 165, 165, 185, 189, 201, 235, 252, 252, 255, 255, 313, 400, 403, 587, 587, 587, 587, 705], "ζ = 1/2": [16, 16, 33, 47, 47, 58, 58, 97, 103, 103, 110, 110, 119, 134, 134, 138, 148, 148, 166, 166, 185, 189, 201, 235, 252, 252, 255, 255, 314, 398, 404, 587, 587, 587, 587, 705], "ζ = 1": [24, 24, 43, 43, 56, 59, 59, 78, 105, 105, 107, 107, 119, 139, 139, 143, 143, 144, 166, 166, 184, 188, 202, 234, 252, 252, 254, 254, 314, 397, 405, 587, 587, 587, 587, 705]}}, "density_of_states": {"bin_width_cm-1": 40, "percent_of_modes": [2, 16, 15, 11, 12, 11, 10, 1, 2, 5, 0, 1, 1, 2, 5, 1, 2, 3], "percent_imaginary": 0.8}, "mean_frequency_cm-1": null, "zero_point_energy_meV_per_atom": null, "vibrational_entropy_J_per_K_mol_atoms": null, "isochoric_heat_capacity_J_per_K_mol_atoms": null}, "ground_state": {"method": "r²SCAN", "program": "our DFT code", "energy_above_hull_meV_per_atom": 10, "magnetic_order": "none"}, "notes_on_the_results": {"notes": ["There are imaginary modes at 2 of the 10 wavevectors that were calculated. The lowest calculated mode is 53i cm⁻¹ at q = (1/2, 1/2, 0). It has 59% of its kinetic energy on O, 24% on F and 12% on Ba. O moves furthest. So the crystal would distort at 0 K, unless zero-point motion prevents it. Heat can make such a structure stable, which harmonic phonons can't show.", "The sums over the modes don't count as values, since they need every mode to be real. With every imaginary mode, which is 0.8% of all, taken as a real one of the same size, the sums over the zone give a mean frequency of 228 cm⁻¹, a zero-point energy of 42.4 meV per atom, and at 298 K an entropy of 31.2 and a heat capacity of 21.9 J/(K·mol of atoms)."]}, "run_times": {"this_property": ["Our DFT code, r²SCAN single point (12 atoms, 256 k-points): 17 s on 4 vCPUs (AMD EPYC).", "Our DFT code, r²SCAN single point, 74 runs: from 13 s (12 atoms, 256 k-points) to 75 s (48 atoms, 64 k-points) on 16 vCPUs (AMD EPYC), summing to 46 min.", "Our DFT code, r²SCAN DFPT permittivity and Born charges with their ground state (12 atoms, 49 k-points, further k-points of its own for the field's response): 26 s on 4 vCPUs (AMD EPYC).", "phonopy, phonon spectrum and thermal properties from given force constants (12 atoms): 4 s on 4 vCPUs (AMD EPYC).", "phonopy, phonon density of states from given force constants (12 atoms): 3 s on 4 vCPUs (AMD EPYC).", "phonopy, phonon dispersion from given force constants (12 atoms): 2 s on 4 vCPUs (AMD EPYC).", "Together these used 12 vCPU-hours."]}}